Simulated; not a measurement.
{"formula": "CoZnGa", "space_group": "Pmmm", "property": "plasma frequency and Fermi velocity", "method": {"name": "r²SCAN", "program": "The DFT code and BoltzTraP2 26.3.1", "known_error": "In our tests on 28 metals, its plasma frequencies missed the measured ones by 13% in the median and were mostly too high, most of all in the magnets Fe and FeSn, at 1.7 and 2.6 times the measured."}, "notes": ["BoltzTraP2 interpolated the bands from 1000 irreducible k-points. The sums over the Fermi surface are at 300 K, without spin–orbit coupling. The plasma frequency is Drude's, unscreened. All electrons are taken to have one mean free path λ, which isn't calculated. Correlations that make electrons heavier are left out.", "These are the figures of the magnetic order that is given, and can change much with that order.", "The remaining notes are on the crystal's structure and ground state.", "r²SCAN can give a metal moments that are too large, or that the real one lacks, and can choose the wrong order."], "values": {"plasma_frequency_eV": 1.82, "rms_fermi_velocity_1e5_m_per_s": 2.63, "resistivity_times_mean_free_path_1e-16_ohm_m2": 47.7, "lowest_plasma_frequency_eV": 1.72, "highest_plasma_frequency_eV": 1.91, "resistivity_times_mean_free_path_along_best_axis_1e-16_ohm_m2": 34.1, "resistivity_times_mean_free_path_along_worst_axis_1e-16_ohm_m2": 64.5}, "structure": {"cell": {"a": 2.63, "b": 3.994, "c": 4.197}, "sites": [["Co", "1a", 0, 0, 0], ["Zn", "1d", 0.5, 0, 0.5], ["Ga", "1f", 0.5, 0.5, 0]], "relaxed_in": "r²SCAN", "starting_structure": "a calculated one from the Alexandria database"}, "ground_state": {"method": "r²SCAN", "program": "dft", "energy_above_hull_meV_per_atom": 0, "magnetic_order": "antiferromagnetic"}, "notes_on_the_results": {"notes": ["The plasma frequency is 1.91 eV along c, 1.81 along a and 1.72 along b, with a root mean square of 1.82. On their own k-mesh, these sums have 0.27 states per eV and atom at the Fermi level.", "The resistivity times λ is 34.1 × 10⁻¹⁶ Ω m² along c, 55.3 along a and 64.5 along b, with a harmonic mean of 47.7."]}, "run_times": {"this_property": ["r²SCAN single point with band energies, 5 runs (6 atoms, 1,215 k-points, spin-polarised): from 12 s (bands at 160 k-points) to 25 s (bands at 1,000 k-points) on 16 vCPUs (AMD EPYC), summing to 91 s.", "BoltzTraP2, band interpolation and Boltzmann transport, 3 runs (6 atoms, 10 bands): from 5 s (160 irreducible k-points) to 7 s (1,000 irreducible k-points) on 4 vCPUs (AMD EPYC), summing to 17 s.", "Together these used 25 vCPU-minutes."]}}